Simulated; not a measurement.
{"material": "amorphous SiO₂/largely crystalline HfO₂ with an oxide layer of 75% P and 25% Y", "family": "dipole layers between amorphous silica and largely crystalline hafnia", "design": {"dopant": "P", "codopant": "Y", "share": 25}, "added_cations_1e14_per_cm2": {"P": 5.44, "Y": 1.81}, "method": "Learned potentials made this structure. NEP89 quenched the two films, and PET-MAD relaxed them, and then, with every mass set to 25 u, melted the middle of the stack at 5000 K, held it at 3200 K for 4.5 ps, cooled it to 1400 K in 9 ps and then to 100 K, and relaxed it. r²SCAN at 500 eV (PAW, Γ point, dipole correction) then relaxed it for up to 12 steps, towards 0.12 eV/Å. Atoms tagged 0 stayed where the potentials put them, and those tagged 2 moved as one body. The undoped stacks' and crystalline oxides' values were calculated beforehand in the DFT code, with the same PAW files. A threshold shift is the vacuum step of a blank, which is the same stack with a layer of HfO₂, less this stack's. Each film's order is measured by the strongest Bragg peak of its outermost 12 cations, which is 1 in a perfect crystal. With only that many atoms, even a glass has a sizeable peak by chance. They are mostly atoms that are held during the melt, so either film can be less ordered nearer the layer. A cell counts only if a chain of bonds to oxygen joins the silica to the hafnia. By our own rule, a bond is within 1.25 times the sum of two covalent radii, or 3.1 Å for Ag, Cd, Hg, Tl, Pb, Bi and Po. This test wasn't applied to the blank's cells, or to those of the check against measurements. In trials with P alone, no chain of bonds joined the silica to the hafnia in 3 of 16 cells. The shift of such a cell is that of two separate faces with the oxide between them, and not of a bonded gate stack.", "check_against_measurements": "This method missed its check: for six elements, differences between mean shifts were 0.32 V off, where 0.25 was allowed and predicting no change gives 0.44. That supports a large change's direction, and not its size. The other quantities are unchecked. No measured shift was compared for P. Measured with Y alone, in other stacks: −0.14 V for 0.1 nm of its oxide, and −0.22 V for 0.7 nm (Zheng et al., IEEE Transactions on Electron Devices, 2022).", "limits": "There is no silicon channel, gate metal or fixed charge, and the layer was put at the interface by hand. The potentials have no explicit long-range electrostatics. PET-MAD's energies favour large dipoles more than r²SCAN's do, so it probably exaggerates differences between layers. The slab's free faces can set its gap. The melt's height is fixed by an assumed volume for each oxide, which the added thickness mostly repeats.", "zero_of_the_shifts": "The blank only adds HfO₂ to HfO₂, which should shift nothing, yet its vacuum step lies 0.26 ± 0.05 V from that of the stack with no layer, for an unknown cause. So the zero of these shifts is unsure by about that much, and those from the blank were mostly more negative than the measured ones.", "threshold_shift_of_all_cells_V": {"mean": -0.42, "standard_error": 0.111, "cells": 114, "mean_from_the_stack_with_no_layer": -0.139}, "r2SCAN": {"vacuum_step_hafnia_less_silica_eV": -1.542, "slab_gap_eV": 4.525, "highest_filled_state_shares": {"O": 0.95, "Si": 0.0, "Hf": 0.04, "P": 0.0, "Y": 0.0}, "lowest_empty_state_shares": {"O": 0.39, "Si": 0.0, "Hf": 0.61, "P": 0.0, "Y": 0.0}, "threshold_shift_V": -0.457, "largest_force_left_eV_per_angstrom": 0.111, "dopants": {"P": {"effective_coordination_number": 3.93, "oxygen_bond_angstrom": 1.539, "share_of_its_oxygens_on_Si": 0.0, "share_of_its_oxygens_on_Hf": 0.78}, "Y": {"effective_coordination_number": 6.59, "oxygen_bond_angstrom": 2.345, "share_of_its_oxygens_on_Si": 0.07, "share_of_its_oxygens_on_Hf": 0.67}}, "strongest_Bragg_peak_of_the_outermost": {"Hf": 1.0, "Si": 0.62}, "fewest_bonds_to_cut_to_part_the_films": 1, "Si_O_Si_bridges": 48, "oxygens_on_one_Si": 0, "O_O_bonds": 0}, "HSE06_on_that_structure": {"vacuum_step_hafnia_less_silica_eV": -1.619, "slab_gap_eV": 5.618}, "structure_from_the_learned_potentials": {"cell_angstrom": [10.5, 10.5, 30.0], "elements": "O O O O Si O O Si O O O Si O O Si O O Si O O O O O O O O O O Si O Si O Si O O Si O Si O O O O Si O Si O O Si O O Si Si Si O O Si O O O O O Si Si O Si Si O Si Si Si O O O O O O O O O O O Hf Hf O Hf Hf O O O O O O O O O O O O O Hf O Hf O Hf O O O Hf O O O O Hf O O O O O Hf O Hf O Hf Hf Hf Hf Hf Hf Hf Hf O O O Hf Hf O O Hf O O O Hf O Hf O P O P P Y P O O P O O O O O Y O O P O O O O O O O", "tags": "10111101010011110011001101001001100010001001010101010111000000010100100111211111222121211122212122222212121112221111221211211111212212222222111211111111111111111111111111", "positions_angstrom": [[1.302, 1.929, 9.875], [8.316, 8.392, 5.386], [4.862, 3.977, 11.644], [1.33, 0.37, 11.992], [1.45, 1.916, 11.507], [8.784, 4.736, 12.133], [6.318, 6.711, 5.208], [4.439, 2.404, 11.518], [1.421, 1.264, 5.461], [6.611, 0.59, 10.084], [6.534, 1.057, 5.886], [5.37, 5.598, 5.899], [4.502, 9.428, 10.283], [4.395, 5.07, 9.444], [8.548, 8.875, 11.459], [0.214, 2.839, 12.037], [9.181, 1.003, 5.528], [1.27, 0.757, 8.758], [7.746, 10.106, 12.162], [8.169, 2.155, 11.657], [0.269, 9.429, 5.662], [5.67, 9.144, 5.694], [8.175, 7.407, 12.139], [3.286, 7.441, 9.057], [2.613, 5.385, 7.502], [6.66, 5.66, 10.842], [7.86, 4.992, 8.064], [8.038, 2.604, 7.244], [5.07, 5.393, 10.879], [3.978, 0.631, 5.662], [2.709, 4.539, 6.118], [9.112, 6.19, 9.993], [3.645, 8.052, 10.531], [3.137, 3.019, 6.415], [5.168, 0.045, 7.96], [8.206, 8.943, 8.286], [1.141, 9.86, 9.559], [0.126, 0.5, 6.045], [1.202, 4.577, 5.526], [2.591, 0.856, 7.832], [2.895, 2.413, 12.054], [9.595, 8.329, 7.708], [6.825, 8.054, 5.969], [4.399, 6.833, 11.336], [2.78, 1.459, 6.33], [4.308, 1.633, 10.057], [8.992, 4.563, 5.724], [8.16, 6.0, 11.305], [10.44, 6.802, 5.734], [5.647, 1.556, 12.277], [10.389, 5.257, 6.207], [1.102, 9.507, 11.148], [3.793, 6.082, 8.343], [10.156, 8.959, 11.6], [9.406, 3.632, 9.846], [7.047, 0.989, 11.604], [3.939, 5.173, 5.23], [8.042, 10.459, 7.721], [7.034, 8.044, 7.598], [0.086, 0.824, 7.657], [4.993, 6.322, 7.3], [9.786, 8.22, 6.092], [7.77, 4.099, 6.714], [8.155, 8.85, 9.885], [9.235, 4.966, 8.933], [5.104, 0.28, 9.557], [6.305, 4.276, 6.056], [5.329, 0.082, 6.337], [9.271, 3.32, 11.447], [7.97, 1.132, 6.609], [10.423, 5.112, 7.841], [2.293, 8.426, 11.361], [9.509, 9.089, 19.181], [7.625, 5.772, 19.893], [5.749, 7.088, 24.738], [10.262, 7.082, 21.056], [6.975, 3.416, 20.565], [4.593, 3.609, 21.182], [4.42, 0.07, 21.122], [1.724, 0.156, 20.651], [8.512, 1.837, 22.976], [1.792, 8.834, 24.365], [4.378, 0.085, 23.265], [4.026, 8.65, 19.343], [9.625, 3.587, 23.265], [5.803, 5.183, 20.681], [5.79, 5.331, 22.782], [6.922, 0.192, 20.933], [6.693, 1.556, 18.738], [4.949, 7.022, 21.244], [8.191, 7.083, 24.791], [2.939, 0.084, 24.789], [3.263, 5.335, 22.977], [7.319, 5.168, 17.154], [0.498, 7.086, 24.737], [9.952, 3.648, 20.992], [5.749, 3.584, 24.74], [0.541, 8.833, 22.78], [2.939, 3.584, 24.792], [1.791, 5.334, 24.364], [8.19, 0.084, 24.789], [7.044, 8.833, 24.366], [8.139, 8.821, 14.95], [1.792, 1.832, 24.365], [1.768, 4.758, 17.036], [0.54, 5.335, 22.778], [9.429, 1.676, 19.216], [0.431, 9.016, 20.634], [1.415, 9.001, 18.818], [3.262, 1.836, 22.976], [8.514, 8.834, 22.976], [8.511, 5.335, 22.975], [10.41, 8.649, 17.47], [4.696, 0.906, 15.482], [8.12, 2.884, 16.835], [9.71, 0.087, 21.152], [8.19, 3.586, 24.792], [5.79, 1.826, 22.783], [3.275, 5.884, 18.125], [0.539, 1.826, 22.781], [6.434, 1.344, 16.701], [1.645, 1.94, 18.637], [7.042, 1.833, 24.367], [5.49, 8.899, 20.694], [3.03, 10.254, 19.072], [0.649, 5.35, 20.599], [0.427, 1.796, 20.551], [7.14, 6.958, 18.38], [4.377, 3.586, 23.269], [5.682, 1.855, 20.636], [2.939, 7.084, 24.79], [5.79, 8.832, 22.782], [2.003, 3.373, 20.479], [9.628, 0.085, 23.263], [7.042, 5.334, 24.367], [3.262, 8.834, 22.975], [0.499, 3.586, 24.734], [4.377, 7.086, 23.266], [5.75, 0.086, 24.738], [0.498, 0.085, 24.737], [5.841, 3.259, 16.216], [8.118, 0.088, 19.395], [5.206, 5.951, 18.823], [9.628, 7.085, 23.263], [10.305, 5.112, 18.562], [4.195, 10.232, 16.305], [5.692, 6.882, 14.49], [0.45, 5.505, 17.128], [5.042, 7.473, 15.698], [8.001, 6.641, 15.266], [7.215, 3.959, 16.161], [2.227, 6.13, 19.773], [9.99, 10.041, 16.027], [2.771, 2.821, 19.226], [2.791, 10.202, 16.886], [3.884, 6.73, 16.346], [8.8, 7.451, 17.276], [5.119, 10.32, 17.547], [7.754, 0.79, 15.122], [8.451, 3.686, 19.03], [7.566, 4.489, 14.801], [6.959, 8.667, 19.372], [8.453, 10.074, 15.739], [1.008, 6.976, 17.268], [3.891, 1.748, 19.43], [4.459, 8.945, 15.398], [3.524, 3.903, 18.494], [9.967, 5.407, 16.001], [7.849, 10.205, 17.214], [6.18, 7.688, 16.709]]}, "structure_after_r2SCAN": {"cell_angstrom": [10.5, 10.5, 30.0], "elements": "O O O O Si O O Si O O O Si O O Si O O Si O O O O O O O O O O Si O Si O Si O O Si O Si O O O O Si O Si O O Si O O Si Si Si O O Si O O O O O Si Si O Si Si O Si Si Si O O O O O O O O O O O Hf Hf O Hf Hf O O O O O O O O O O O O O Hf O Hf O Hf O O O Hf O O O O Hf O O O O O Hf O Hf O Hf Hf Hf Hf Hf Hf Hf Hf O O O Hf Hf O O Hf O O O Hf O Hf O P O P P Y P O O P O O O O O Y O O P O O O O O O O", "tags": "10111101010011110011001101001001100010001001010101010111000000010100100111211111222121211122212122222212121112221111221211211111212212222222111211111111111111111111111111", "positions_angstrom": [[1.308, 1.91, 9.888], [8.316, 8.392, 5.386], [4.808, 3.963, 11.64], [1.3, 0.328, 11.991], [1.442, 1.875, 11.519], [8.851, 4.734, 12.129], [6.318, 6.711, 5.208], [4.422, 2.382, 11.518], [1.421, 1.264, 5.461], [6.613, 0.598, 10.058], [6.534, 1.057, 5.886], [5.37, 5.598, 5.899], [4.518, 9.426, 10.285], [4.414, 5.072, 9.436], [8.556, 8.868, 11.437], [0.212, 2.799, 12.041], [9.181, 1.003, 5.528], [1.27, 0.757, 8.758], [7.794, 10.137, 12.095], [8.16, 2.183, 11.604], [0.269, 9.429, 5.662], [5.67, 9.144, 5.694], [8.15, 7.406, 12.166], [3.3, 7.446, 9.053], [2.613, 5.385, 7.502], [6.666, 5.608, 10.901], [7.86, 4.992, 8.064], [8.038, 2.604, 7.244], [5.065, 5.376, 10.885], [3.978, 0.631, 5.662], [2.709, 4.539, 6.118], [9.087, 6.191, 9.997], [3.666, 8.049, 10.527], [3.137, 3.019, 6.415], [5.168, 0.045, 7.96], [8.206, 8.943, 8.286], [1.133, 9.851, 9.548], [0.126, 0.5, 6.045], [1.202, 4.577, 5.526], [2.591, 0.856, 7.832], [2.889, 2.348, 12.073], [9.595, 8.329, 7.708], [6.825, 8.054, 5.969], [4.42, 6.828, 11.317], [2.78, 1.459, 6.33], [4.296, 1.622, 10.052], [8.992, 4.563, 5.724], [8.167, 5.97, 11.324], [10.44, 6.802, 5.734], [5.652, 1.546, 12.251], [10.389, 5.257, 6.207], [1.104, 9.472, 11.129], [3.793, 6.082, 8.343], [10.165, 8.886, 11.577], [9.437, 3.636, 9.836], [7.054, 1.008, 11.57], [3.939, 5.173, 5.23], [8.042, 10.459, 7.721], [7.034, 8.044, 7.598], [0.086, 0.824, 7.657], [4.993, 6.322, 7.3], [9.786, 8.22, 6.092], [7.77, 4.099, 6.714], [8.143, 8.818, 9.88], [9.235, 4.966, 8.933], [5.103, 0.279, 9.553], [6.305, 4.276, 6.056], [5.329, 0.082, 6.337], [9.294, 3.317, 11.432], [7.97, 1.132, 6.609], [10.423, 5.112, 7.841], [2.307, 8.411, 11.355], [9.16, 9.582, 18.734], [7.254, 6.224, 19.472], [5.381, 7.561, 24.31], [9.888, 7.548, 20.616], [6.598, 3.875, 20.124], [4.216, 4.082, 20.744], [4.042, 0.548, 20.681], [1.347, 0.618, 20.217], [8.143, 2.31, 22.548], [1.424, 9.307, 23.936], [4.01, 0.558, 22.837], [3.654, 9.114, 18.915], [9.257, 4.06, 22.837], [5.43, 5.654, 20.252], [5.422, 5.804, 22.354], [6.538, 0.671, 20.5], [6.32, 2.035, 18.301], [4.586, 7.495, 20.817], [7.823, 7.556, 24.363], [2.571, 0.558, 24.361], [2.894, 5.808, 22.549], [6.95, 5.632, 16.731], [0.13, 7.56, 24.308], [9.571, 4.114, 20.559], [5.381, 4.057, 24.312], [0.173, 9.306, 22.352], [2.571, 4.057, 24.364], [1.423, 5.807, 23.936], [7.822, 0.557, 24.361], [6.676, 9.306, 23.938], [7.804, 9.267, 14.629], [1.424, 2.305, 23.937], [1.394, 5.196, 16.545], [0.172, 5.808, 22.35], [9.05, 2.145, 18.787], [0.058, 9.485, 20.198], [1.061, 9.446, 18.393], [2.894, 2.309, 22.548], [8.146, 9.307, 22.548], [8.143, 5.809, 22.546], [10.066, 9.096, 17.044], [4.326, 1.382, 15.048], [7.721, 3.352, 16.353], [9.334, 0.557, 20.724], [7.822, 4.059, 24.364], [5.422, 2.3, 22.355], [2.888, 6.345, 17.682], [0.171, 2.299, 22.352], [6.06, 1.826, 16.264], [1.245, 2.418, 18.22], [6.674, 2.306, 23.939], [5.117, 9.368, 20.264], [2.661, 10.718, 18.644], [0.268, 5.813, 20.168], [0.047, 2.264, 20.119], [6.784, 7.417, 17.97], [4.008, 4.059, 22.841], [5.298, 2.33, 20.195], [2.571, 7.557, 24.362], [5.422, 9.305, 22.354], [1.632, 3.84, 20.063], [9.26, 0.558, 22.835], [6.674, 5.807, 23.939], [2.894, 9.308, 22.547], [0.131, 4.06, 24.306], [4.009, 7.56, 22.838], [5.381, 0.559, 24.31], [0.13, 0.558, 24.308], [5.43, 3.745, 15.818], [7.749, 0.558, 18.981], [4.813, 6.393, 18.405], [9.26, 7.558, 22.835], [9.955, 5.532, 18.12], [3.809, 10.721, 15.878], [5.37, 7.391, 14.108], [0.086, 5.941, 16.684], [4.685, 7.96, 15.305], [7.67, 7.102, 14.833], [6.802, 4.441, 15.729], [1.842, 6.585, 19.331], [9.631, 10.542, 15.656], [2.378, 3.292, 18.8], [2.398, 10.687, 16.432], [3.51, 7.202, 15.904], [8.448, 7.914, 16.892], [4.714, 10.82, 17.134], [7.408, 1.239, 14.701], [8.063, 4.135, 18.583], [7.111, 4.982, 14.368], [6.615, 9.107, 18.993], [8.102, 10.547, 15.366], [0.654, 7.408, 16.849], [3.499, 2.222, 18.988], [4.097, 9.427, 14.995], [3.115, 4.369, 18.054], [9.58, 5.867, 15.576], [7.463, 10.7, 16.814], [5.784, 8.174, 16.353]]}, "notes_on_the_results": {"note": "This is one small cell. Its step scatters from cell to cell by 0.6 to 1.2 V, depending on the layer, so only the mean of many is a prediction. A state's shares are as the DFT code divides it among the atoms, and another division would give other shares. In 26 of the 114 cells in the mean, cutting 3 bonds or fewer would part the two films. The other 88 have a mean shift of −0.44 ± 0.13 V."}, "run_times": ["melt and quench of 2 cells with the learned potential PET-MAD, 64 runs (170 atoms): 2,610 to 5,539 s each on 4 vCPUs (AMD EPYC, Intel Xeon).", "r²SCAN relaxation, 128 runs (170 atoms): 126 to 662 s each on 16 vCPUs (AMD EPYC, Intel Xeon).", "HSE06 single point, 3 runs (170 atoms): 481 to 887 s each on 16 vCPUs (AMD EPYC, Intel Xeon)."]}